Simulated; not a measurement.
{"material": "amorphous Si₄₀Hf₃₄Al₂₆ oxide", "family": "amorphous high-κ oxides", "design": {"base": "Hf", "second": "Al", "second_percent": 26, "third": "Si", "third_percent": 40, "fourth": null, "fourth_percent": 0, "nitrogen": 0}, "nominal_atomic_percent": {"Al": 9.06, "Hf": 11.85, "O": 65.16, "Si": 13.94}, "method": "One cell of this glass, which learned potentials quenched from the melt and DFT then relaxed. One cell's values scatter about the glass's. Springs kept the hot anions from pairing. So fast a quench leaves more disorder than a real glass has, and the composition may really crystallise or unmix. VASP then calculated the cells in r²SCAN+rVV10 at one k-point, without spin. A cell counts as relaxed if no force is over 0.15 eV/Å. A learned potential proposes how the ions follow a strain or a field, and directions in which it slides are pinned. That can leave one cell's modulus a fifth too high. The moduli are Voigt's averages, an upper bound. Neighbours are counted within 1.32 times the cation's usual distance to its three nearest anions, and their means are over the cations. The mean bond length averages each kind of bond's median. The formation energy is from the elements' crystals and molecules, whose runs had their own cutoff and k-meshes, with no correction. The electrons' responses are plain r²SCAN's. The spectrum is of independent electrons on a finer mesh, with the empty bands raised by HSE06's shift. Tauc's line is fitted where α is 30,000 to 200,000 per cm, and no gap is given where it ends well below the cells' lowest transitions. The index is at 633 nm, from ε∞ in a finite field, with that spectrum's dispersion.", "check_against_measurements": {"summary": "Against measurements on dense films and bulk glasses of oxides and oxynitrides, this method's mean error, and its root-mean-square error in a change, were: density 1% low and 5% (45 cases); Young's modulus 18% low and 21% (29 cases); index 1% high and 3% (34 cases); dielectric constant κ 3% low and 37% (76 cases); Tauc gap 13% low and 23% (31 cases, and 1 with no value). Over amorphous materials of all sorts, they were 1% high and 2% for 50 bond lengths, and 1% high and 13% for 53 coordination numbers. No formation energy or thermal conductivity was compared.", "properties": {"density": {"bar": "met", "least_change_taken_as_resolved": "12%"}, "Young's modulus": {"bar": "missed, with an error in a change of 21% (23% among films), against a bar of 11% and 64% for predicting no change", "least_change_taken_as_resolved": "26%"}, "refractive index": {"bar": "missed, with an error in a change of 4.1% among films, against a bar of 3.5% and 19% for predicting no change", "least_change_taken_as_resolved": "7%"}, "dielectric constant κ": {"bar": "missed, with an error in a change of 37% (45% among films), against a bar of 15% and 90% for predicting no change", "least_change_taken_as_resolved": "57%"}, "Tauc gap": {"bar": "missed, with an error in a change of 23%, against a bar of 9% and 39% for predicting no change", "least_change_taken_as_resolved": "26%"}, "mean bond length": {"bar": "missed, with an error in a change of 2.7% among films, against a bar of 2% and 22% for predicting no change", "least_change_taken_as_resolved": "4%"}, "mean coordination number": {"bar": "missed, with an error in a change of 13% (15% among films), against a bar of 10% and 69% for predicting no change", "least_change_taken_as_resolved": "17%"}}}, "atoms_in_the_cell": {"Al": 8, "Hf": 12, "O": 64, "Si": 14}, "density_g_per_cm3": 4.796, "mean_coordination": 4.824, "mean_bond_length_angstrom": 1.876, "formation_energy_ev_per_atom": -3.241, "failures": ["It gave no elastic constants. They came out unstable, which this method's noise can cause."], "structure_from_the_learned_potential": {"cubic_cell_side_angstrom": 10.951, "positions_angstrom": {"Al": [[5.026, 1.878, 4.831], [1.476, 8.967, 10.259], [10.772, 3.612, 6.613], [7.261, 6.037, 4.46], [8.138, 3.478, 8.138], [6.868, 6.498, 7.648], [4.431, 9.992, 10.115], [6.279, 5.385, 10.141]], "Hf": [[3.187, 8.006, 3.484], [5.838, 1.809, 9.904], [2.011, 1.235, 10.897], [3.611, 4.034, 0.006], [6.981, 10.308, 1.268], [4.515, 5.648, 5.638], [7.797, 0.784, 6.56], [0.3, 3.439, 1.84], [9.064, 1.414, 0.053], [0.009, 10.576, 2.185], [2.001, 5.512, 7.872], [8.431, 2.96, 4.138]], "O": [[7.146, 10.077, 3.217], [0.145, 4.393, 8.211], [5.055, 0.11, 0.86], [7.131, 8.493, 0.716], [7.378, 0.394, 10.485], [8.476, 4.833, 4.313], [4.265, 7.807, 5.295], [5.641, 5.763, 3.646], [0.039, 6.639, 4.081], [4.569, 5.987, 10.743], [6.808, 6.965, 9.471], [10.458, 8.421, 5.89], [8.208, 9.641, 5.462], [6.836, 1.944, 5.149], [5.44, 3.783, 9.927], [3.827, 2.035, 10.519], [2.296, 7.424, 10.265], [8.998, 3.26, 1.924], [5.981, 9.406, 9.429], [9.226, 10.099, 7.573], [3.874, 9.601, 7.265], [1.378, 8.792, 3.818], [9.309, 3.001, 9.446], [6.528, 5.725, 6.022], [10.472, 2.736, 3.825], [4.735, 0.475, 8.795], [9.014, 3.309, 6.595], [0.61, 0.357, 3.983], [4.118, 9.635, 2.963], [0.065, 1.427, 1.136], [9.992, 0.22, 9.791], [4.682, 1.231, 3.257], [2.511, 7.346, 7.267], [7.218, 2.531, 0.391], [0.241, 8.951, 9.019], [4.253, 1.154, 6.205], [4.372, 4.143, 1.86], [2.631, 10.365, 10.043], [4.715, 3.661, 4.567], [2.395, 4.757, 9.585], [6.264, 10.6, 6.774], [5.061, 7.019, 7.479], [7.248, 4.913, 8.487], [10.796, 4.319, 0.088], [3.465, 4.668, 6.941], [7.797, 7.558, 3.963], [7.26, 5.158, 0.668], [8.213, 7.552, 7.143], [7.139, 1.98, 8.159], [1.177, 4.582, 3.128], [2.508, 0.421, 1.783], [2.695, 6.106, 4.513], [2.051, 3.081, 0.998], [0.8, 4.915, 5.89], [9.247, 1.089, 5.105], [8.972, 0.032, 1.582], [6.715, 3.496, 2.789], [9.79, 9.081, 3.426], [8.642, 8.813, 9.686], [0.684, 9.433, 0.824], [3.168, 6.978, 1.831], [4.349, 8.64, 0.254], [0.532, 2.084, 6.168], [0.889, 2.264, 9.585]], "Si": [[10.886, 3.553, 9.625], [7.548, 3.775, 1.353], [4.024, 0.146, 2.271], [1.178, 5.511, 4.405], [3.606, 7.245, 0.269], [3.925, 8.045, 6.908], [9.029, 8.777, 6.584], [8.145, 9.087, 3.931], [10.921, 8.213, 4.349], [7.101, 8.444, 10.029], [10.838, 1.47, 4.841], [5.254, 4.261, 3.128], [9.818, 9.738, 9.116], [4.757, 0.022, 7.219]]}}, "structure_relaxed_by_dft": {"cubic_cell_side_angstrom": 10.934, "positions_angstrom": {"Al": [[5.016, 1.877, 4.817], [1.48, 8.949, 10.222], [10.744, 3.616, 6.605], [7.247, 6.036, 4.446], [8.106, 3.463, 8.116], [6.868, 6.49, 7.636], [4.434, 9.978, 10.093], [6.271, 5.369, 10.115]], "Hf": [[3.205, 7.988, 3.48], [5.817, 1.793, 9.902], [1.98, 1.223, 10.862], [3.601, 4.016, 10.93], [6.972, 10.307, 1.262], [4.508, 5.627, 5.643], [7.77, 0.766, 6.551], [0.299, 3.435, 1.841], [9.055, 1.427, 0.068], [0.014, 10.553, 2.183], [1.989, 5.483, 7.848], [8.418, 2.963, 4.165]], "O": [[7.136, 10.099, 3.217], [0.115, 4.406, 8.199], [5.037, 0.118, 0.832], [7.136, 8.48, 0.741], [7.389, 0.393, 10.462], [8.476, 4.847, 4.282], [4.278, 7.804, 5.283], [5.618, 5.766, 3.64], [0.042, 6.634, 4.096], [4.565, 5.965, 10.714], [6.815, 6.953, 9.464], [10.463, 8.44, 5.881], [8.205, 9.636, 5.459], [6.814, 1.937, 5.145], [5.439, 3.763, 9.911], [3.8, 2.021, 10.485], [2.29, 7.399, 10.249], [8.989, 3.233, 1.913], [5.997, 9.396, 9.434], [9.202, 10.09, 7.578], [3.846, 9.584, 7.259], [1.388, 8.78, 3.777], [9.268, 3.004, 9.438], [6.526, 5.714, 6.01], [10.455, 2.733, 3.832], [4.733, 0.466, 8.775], [8.985, 3.316, 6.57], [0.605, 0.347, 3.987], [4.118, 9.619, 2.929], [0.069, 1.427, 1.146], [10.007, 0.227, 9.797], [4.677, 1.237, 3.235], [2.523, 7.306, 7.235], [7.17, 2.492, 0.439], [0.257, 8.94, 8.974], [4.23, 1.15, 6.181], [4.372, 4.125, 1.848], [2.635, 10.342, 10.014], [4.698, 3.656, 4.563], [2.363, 4.731, 9.568], [6.235, 10.565, 6.742], [5.075, 7.019, 7.478], [7.216, 4.897, 8.465], [10.762, 4.323, 0.101], [3.475, 4.638, 6.949], [7.752, 7.569, 3.954], [7.25, 5.132, 0.659], [8.223, 7.533, 7.134], [7.121, 1.963, 8.146], [1.187, 4.576, 3.128], [2.49, 0.421, 1.772], [2.701, 6.104, 4.517], [2.042, 3.069, 0.984], [0.811, 4.903, 5.888], [9.227, 1.088, 5.113], [8.962, 0.04, 1.589], [6.709, 3.5, 2.811], [9.772, 9.067, 3.418], [8.661, 8.801, 9.709], [0.677, 9.446, 0.782], [3.172, 6.95, 1.829], [4.349, 8.62, 0.243], [0.526, 2.087, 6.178], [0.864, 2.275, 9.566]], "Si": [[10.85, 3.57, 9.613], [7.533, 3.759, 1.365], [4.013, 0.153, 2.248], [1.185, 5.505, 4.404], [3.606, 7.224, 0.267], [3.932, 8.031, 6.898], [9.028, 8.77, 6.581], [8.125, 9.091, 3.924], [10.914, 8.215, 4.338], [7.115, 8.426, 10.034], [10.822, 1.464, 4.848], [5.24, 4.259, 3.124], [9.82, 9.733, 9.111], [4.732, 0.019, 7.2]]}}, "run_times": ["melt and quench on the learned potential PET-MAD-S 1.6 (with VASP's single points, to correct its pressure), 6 runs (98 to 103 atoms): 6,500 to 10,421 s each on 4 vCPUs (AMD EPYC).", "r²SCAN+rVV10 relaxation in VASP, 6 runs (98 to 103 atoms): 307 to 610 s each on 16 vCPUs (AMD EPYC, Intel Xeon).", "r²SCAN response to a field in VASP, 4 runs (98 to 103 atoms): 686 to 1,679 s each on 16 vCPUs (AMD EPYC, Intel Xeon).", "r²SCAN+rVV10 force constants in VASP, 4 runs (98 to 103 atoms): 458 to 1,043 s each on 16 vCPUs (AMD EPYC, Intel Xeon).", "r²SCAN+rVV10 elastic constants in VASP, 5 runs (98 to 103 atoms): 660 to 1,225 s each on 16 vCPUs (AMD EPYC, Intel Xeon).", "HSE06 levels in VASP, 4 runs (98 to 103 atoms): 114 to 229 s each on 16 vCPUs (AMD EPYC, Intel Xeon).", "r²SCAN optical spectrum in VASP, 4 runs (98 to 103 atoms): 361 to 1,085 s each on 16 vCPUs (AMD EPYC, Intel Xeon).", "r²SCAN+rVV10 elastic constants in VASP, with no result: 1,085 s on 16 vCPUs (Intel Xeon)."]}